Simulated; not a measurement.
{"formula": "Cu3AuSn", "space_group": "P2_13", "property": "plasma frequency and Fermi velocity", "method": {"name": "r²SCAN", "program": "The DFT code and BoltzTraP2 26.3.1", "known_error": "In our tests on 28 metals, its plasma frequencies missed the measured ones by 13% in the median and were mostly too high, most of all in the magnets Fe and FeSn, at 1.7 and 2.6 times the measured."}, "notes": ["BoltzTraP2 interpolated the bands from 680 irreducible k-points. The sums over the Fermi surface are at 300 K, without spin–orbit coupling. The plasma frequency is Drude's, unscreened. All electrons are taken to have one mean free path λ, which isn't calculated. Correlations that make electrons heavier are left out."], "values": {"plasma_frequency_eV": 5.22, "rms_fermi_velocity_1e5_m_per_s": 6.48, "resistivity_times_mean_free_path_1e-16_ohm_m2": 13.1}, "structure": {"cell": {"a": 6.791}, "sites": [["Cu", "12b", 0.1085, 0.119, 0.8536], ["Au", "4a", 0.5148, 0.5148, 0.5148], ["Sn", "4a", 0.2535, 0.2535, 0.2535]], "relaxed_in": "r²SCAN", "starting_structure": "a calculated one from the Materials Project"}, "ground_state": {"method": "r²SCAN", "program": "dft", "energy_above_hull_meV_per_atom": 176, "magnetic_order": "none"}, "notes_on_the_results": {"notes": ["On their own k-mesh, these sums have 0.39 states per eV and atom at the Fermi level."]}, "run_times": {"this_property": ["r²SCAN single point with band energies, 10 runs (20 atoms, 128 k-points): from 10 s (bands at 22 k-points) to 2.2 min (bands at 320 k-points) on 16 vCPUs (AMD EPYC), summing to 13 min.", "BoltzTraP2, band interpolation and Boltzmann transport, 5 runs (20 atoms, 12 bands): from 6 s (22 irreducible k-points) to 15 s (680 irreducible k-points) on 4 vCPUs (AMD EPYC), summing to 51 s.", "Together these used 3.6 vCPU-hours."]}}